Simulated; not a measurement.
{"formula": "SrGa2O4", "space_group": "P2_1/c", "property": "large polarons", "method": {"name": "r²SCAN, by Fröhlich's model and Feynman's solution of it, from the band masses, the Born charges and the vibrations at Γ", "program": "dft", "known_error": "In our tests on six simple semiconductors and halides, the electrons' coupling lay within 20% of the value that follows from measurements in five (listed by Devreese, arXiv:cond-mat/0004497) and was half of it in CuCl (whose measured phonon we took from memory), and holes, edges of d or f bands and compounds of Pb, Bi or Po weren't tested."}, "notes": ["Masses are in electron masses, at the polar phonons' energy from each band edge, and α is the Fröhlich coupling. The model leaves out short-range forces, which can trap a carrier whatever its α.", "Here k is in the reciprocal vectors of the cell that is given.", "The remaining notes are on the crystal's structure and ground state.", "The gap in r²SCAN is typically 20 to 30% too narrow, by our tests."], "structure": {"cell": {"a": 8.119, "b": 10.752, "c": 12.002, "beta": 131.05}, "sites": [["Sr", "4e", 0.2035, 0.1532, 0.1994], ["Sr", "4e", 0.2208, 0.6089, 0.2256], ["Ga", "4e", 0.1683, 0.1144, 0.905], ["Ga", "4e", 0.2585, 0.6142, 0.9296], ["Ga", "4e", 0.3486, 0.1371, 0.5677], ["Ga", "4e", 0.4025, 0.6348, 0.593], ["O", "4e", 0.0829, 0.5353, 0.7498], ["O", "4e", 0.1056, 0.2413, 0.4542], ["O", "4e", 0.1852, 0.7164, 0.4163], ["O", "4e", 0.2449, 0.5197, 0.0524], ["O", "4e", 0.3165, 0.0266, 0.0794], ["O", "4e", 0.3144, 0.1165, 0.8355], ["O", "4e", 0.4524, 0.135, 0.472], ["O", "4e", 0.4637, 0.7176, 0.7516]], "relaxed_in": "r²SCAN", "starting_structure": "a calculated one from the Materials Project"}, "values": {"electron_frohlich_coupling": 2.45, "electron_polaron_binding_meV": 117, "electron_polaron_mass_m_e": 0.61, "hole_frohlich_coupling": null, "hole_polaron_binding_meV": null, "hole_polaron_mass_m_e": null, "mean_longitudinal_polar_phonon_meV": 46}, "ground_state": {"method": "r²SCAN", "program": "dft", "energy_above_hull_meV_per_atom": 0, "magnetic_order": "none"}, "notes_on_the_results": {"notes": ["ε∞ is 3.22 and ε₀ is 11.3, and 1/ε∞ − 1/ε₀, as a mean over directions, is 0.221. The longitudinal polar modes that screen most lie between 16 and 93 meV. One mean stands for them only roughly.", "Electrons, at Γ: the conductivity mass is 0.37, and α uses ⟨√m⟩² = 0.37. Summed over the polar modes, α is 2.45, and with a mean phonon of 46 meV the length √(ħ/2mω) is 14.9 Å. The polaron is bound by 117 meV, and its mass is 0.61.", "Holes, at Γ: the conductivity mass is 37, and α uses ⟨√m⟩² = 21. Summed over the polar modes, α is 18.81, and with a mean phonon of 46 meV the length √(ħ/2mω) is 2.0 Å. The polaron is bound by 1860 meV, and its mass is 120000. With the band's anisotropy, the coupling adds to the polaron's mass, to first order, as α = 24.94 would in a round band. By direction and band, the masses run from about 6.8 to 75 or more, so one mass stands for them only roughly. The polaron's binding and mass are unsure, since so strongly coupled a carrier may well trap itself and hop, which a large polaron's model doesn't describe. Many carriers would lie further from the edge than the band was followed, so the conductivity mass and the polaron's mass are rough. None of these numbers for the holes counts as a value, since in some directions their band turns back short of the energy at which its mass is fitted, so that the fitted masses jump from one direction to the next, and since in r²SCAN another valley at a point near k = (0.5, 0.4, −0.12), or a flat stretch of the band, lies within 0.05 eV of their edge, and the model leaves that out.", "Each band within 0.12 eV of an edge is calculated out to 0.4 Å⁻¹ from it, and interpolated smoothly between the calculated directions. The conductivity mass is from the carriers' mean squared speed in those bands, by Boltzmann's weights. Their kT is set to two fifths of the phonons' energy, so that a parabolic band's current would be carried at that energy.", "For the coupling and the range of masses, a band is taken as a parabola in each direction, which understates α and the polaron's mass where it flattens further out. Where it doesn't reach the phonons' energy, the parabola is fitted where it comes nearest to that, and is rough. In the coupling, a split-off band counts by its Boltzmann factor at 300 K, or is left out if it's over 0.04 eV away and flat in some direction. A polaron's mass is the conductivity mass times the factor that Feynman's whole solution gives for the ellipsoid that best fits its band."]}, "run_times": {"this_property": ["r²SCAN DFPT Γ-point phonons, permittivity and Born charges with their ground state (56 atoms, 16 k-points, further k-points of its own for the field's response): 9.4 min on 16 vCPUs (AMD EPYC).", "r²SCAN single point with band energies, 3 runs (56 atoms, 16 k-points): from 26 s (bands at 20 k-points) to 93 s (bands at 105 k-points) on 16 vCPUs (AMD EPYC), summing to 2.4 min.", "Together these used 3.2 vCPU-hours."]}}